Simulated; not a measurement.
{"formula": "Ti3ZnCN", "space_group": "P-3m1", "property": "plasma frequency and Fermi velocity", "method": {"name": "r²SCAN", "program": "The DFT code and BoltzTraP2 26.3.1", "known_error": "In our tests on 28 metals, its plasma frequencies missed the measured ones by 13% in the median and were mostly too high, most of all in the magnets Fe and FeSn, at 1.7 and 2.6 times the measured."}, "notes": ["BoltzTraP2 interpolated the bands from 1117 irreducible k-points. The sums over the Fermi surface are at 300 K, without spin–orbit coupling. The plasma frequency is Drude's, unscreened. All electrons are taken to have one mean free path λ, which isn't calculated. Correlations that make electrons heavier are left out."], "structure": {"cell": {"a": 3.049, "c": 18.198}, "sites": [["Ti", "1a", 0, 0, 0], ["Ti", "1b", 0, 0, 0.5], ["Ti", "2d", "1/3", "2/3", 0.1253], ["Ti", "2d", "1/3", "2/3", 0.3693], ["Zn", "2c", 0, 0, 0.2462], ["C", "2d", "1/3", "2/3", 0.5716], ["N", "2d", "1/3", "2/3", 0.9315]], "relaxed_in": "r²SCAN", "starting_structure": "a calculated one from the Open Quantum Materials Database"}, "values": {"plasma_frequency_eV": 2.88, "rms_fermi_velocity_1e5_m_per_s": 3.09, "resistivity_times_mean_free_path_1e-16_ohm_m2": 19.4, "lowest_plasma_frequency_eV": 1.36, "highest_plasma_frequency_eV": 3.39, "resistivity_times_mean_free_path_along_best_axis_1e-16_ohm_m2": 14.2, "resistivity_times_mean_free_path_along_worst_axis_1e-16_ohm_m2": 76.1}, "ground_state": {"method": "r²SCAN", "program": "dft", "energy_above_hull_meV_per_atom": 68, "magnetic_order": "none"}, "notes_on_the_results": {"notes": ["The plasma frequency is 3.39 eV in the ab plane and 1.36 along c, with a root mean square of 2.88. On their own k-mesh, these sums have 0.41 states per eV and atom at the Fermi level.", "The resistivity times λ is 14.2 × 10⁻¹⁶ Ω m² in the ab plane and 76.1 along c, with a harmonic mean of 19.4."]}, "run_times": {"this_property": ["r²SCAN single point with band energies (12 atoms, 441 k-points, bands at 61 k-points): 18 s on 4 vCPUs (AMD EPYC).", "r²SCAN single point with band energies, 6 runs (12 atoms, 441 k-points): from 10 s (bands at 181 k-points) to 34 s (bands at 1,117 k-points) on 16 vCPUs (AMD EPYC), summing to 1.8 min.", "BoltzTraP2, band interpolation and Boltzmann transport, 4 runs (12 atoms): from 4 s (5 bands, 61 irreducible k-points) to 12 s (6 bands, 1,117 irreducible k-points) on 4 vCPUs (AMD EPYC), summing to 27 s.", "Together these used 32 vCPU-minutes."]}}